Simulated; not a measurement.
{"material": "amorphous Al₆₁Nb₂₂Hf₁₇ oxide", "family": "amorphous high-κ oxides", "design": {"base": "Al", "second": "Nb", "second_percent": 22, "third": "Hf", "third_percent": 17, "fourth": null, "fourth_percent": 0, "nitrogen": 0}, "nominal_atomic_percent": {"Al": 21.75, "Hf": 6.06, "Nb": 7.84, "O": 64.35}, "method": "One cell of this glass, which learned potentials quenched from the melt and DFT then relaxed. One cell's values scatter about the glass's. Springs kept the hot anions from pairing. So fast a quench leaves more disorder than a real glass has, and the composition may really crystallise or unmix. VASP then calculated the cells in r²SCAN+rVV10 at one k-point, without spin. A cell counts as relaxed if no force is over 0.15 eV/Å. A learned potential proposes how the ions follow a strain or a field, and directions in which it slides are pinned. That can leave one cell's modulus a fifth too high. The moduli are Voigt's averages, an upper bound. Neighbours are counted within 1.32 times the cation's usual distance to its three nearest anions, and their means are over the cations. The mean bond length averages each kind of bond's median. The formation energy is from the elements' crystals and molecules, whose runs had their own cutoff and k-meshes, with no correction. The electrons' responses are plain r²SCAN's. The spectrum is of independent electrons on a finer mesh, with the empty bands raised by HSE06's shift. Tauc's line is fitted where α is 30,000 to 200,000 per cm, and no gap is given where it ends well below the cells' lowest transitions. The index is at 633 nm, from ε∞ in a finite field, with that spectrum's dispersion.", "check_against_measurements": {"summary": "Against measurements on dense films and bulk glasses of oxides and oxynitrides, this method's mean error, and its root-mean-square error in a change, were: density 1% low and 5% (45 cases); Young's modulus 18% low and 21% (29 cases); index 1% high and 3% (34 cases); dielectric constant κ 3% low and 37% (76 cases); Tauc gap 13% low and 23% (31 cases, and 1 with no value). Over amorphous materials of all sorts, they were 1% high and 2% for 50 bond lengths, and 1% high and 13% for 53 coordination numbers. No formation energy or thermal conductivity was compared.", "properties": {"density": {"bar": "met", "least_change_taken_as_resolved": "12%"}, "Young's modulus": {"bar": "missed, with an error in a change of 21% (23% among films), against a bar of 11% and 64% for predicting no change", "least_change_taken_as_resolved": "26%"}, "refractive index": {"bar": "missed, with an error in a change of 4.1% among films, against a bar of 3.5% and 19% for predicting no change", "least_change_taken_as_resolved": "7%"}, "dielectric constant κ": {"bar": "missed, with an error in a change of 37% (45% among films), against a bar of 15% and 90% for predicting no change", "least_change_taken_as_resolved": "57%"}, "Tauc gap": {"bar": "missed, with an error in a change of 23%, against a bar of 9% and 39% for predicting no change", "least_change_taken_as_resolved": "26%"}, "mean bond length": {"bar": "missed, with an error in a change of 2.7% among films, against a bar of 2% and 22% for predicting no change", "least_change_taken_as_resolved": "4%"}, "mean coordination number": {"bar": "missed, with an error in a change of 13% (15% among films), against a bar of 10% and 69% for predicting no change", "least_change_taken_as_resolved": "17%"}}}, "atoms_in_the_cell": {"Al": 22, "Hf": 6, "Nb": 8, "O": 65}, "density_g_per_cm3": 4.868, "youngs_modulus_gpa": 136.289, "mean_coordination": 5.0, "mean_bond_length_angstrom": 1.899, "formation_energy_ev_per_atom": -3.21, "static_dielectric_constant": 15.841, "refractive_index": 1.924, "tauc_gap_ev": 4.448, "bulk_modulus_gpa": 115.679, "shear_modulus_gpa": 52.272, "electronic_dielectric_constant": 3.585, "hse06_gap_between_levels_at_gamma_ev": 4.537, "failures": [], "structure_from_the_learned_potential": {"cubic_cell_side_angstrom": 10.553, "positions_angstrom": {"Al": [[4.276, 3.776, 1.56], [5.141, 6.303, 8.189], [3.667, 9.186, 9.454], [8.754, 3.679, 6.287], [1.16, 9.113, 7.486], [4.361, 3.265, 7.706], [3.602, 6.741, 0.333], [9.007, 6.308, 2.58], [5.593, 0.114, 7.898], [2.081, 6.592, 8.19], [4.943, 0.892, 0.231], [2.82, 9.891, 1.561], [3.298, 7.175, 3.157], [10.479, 3.871, 4.034], [5.827, 9.157, 2.149], [3.134, 0.189, 6.246], [6.616, 8.519, 6.425], [0.341, 1.036, 2.317], [5.648, 0.32, 4.581], [8.592, 5.419, 9.283], [1.531, 8.528, 4.524], [6.597, 5.069, 0.701]], "Hf": [[7.024, 2.958, 8.632], [7.079, 8.392, 9.67], [2.515, 2.164, 4.08], [2.055, 2.058, 10.36], [8.718, 9.339, 4.16], [3.012, 5.26, 5.506]], "Nb": [[8.897, 0.724, 7.257], [1.319, 3.057, 7.338], [9.833, 9.071, 0.812], [6.171, 6.397, 3.828], [7.135, 3.243, 3.424], [0.956, 5.438, 0.889], [8.528, 1.794, 0.39], [9.625, 6.996, 6.361]], "O": [[5.012, 7.674, 2.685], [5.855, 10.087, 6.155], [6.684, 9.788, 3.607], [0.796, 7.406, 7.082], [2.132, 6.104, 9.924], [6.617, 4.754, 4.606], [2.237, 8.429, 8.661], [10.544, 1.736, 0.732], [4.583, 7.315, 9.499], [2.5, 6.334, 1.817], [4.031, 2.455, 0.448], [1.537, 4.947, 7.364], [10.148, 2.595, 6.635], [8.801, 3.404, 4.483], [7.649, 2.273, 6.765], [6.997, 8.541, 1.053], [0.963, 9.635, 0.65], [8.301, 8.399, 6.054], [7.206, 6.335, 10.027], [8.833, 0.307, 5.431], [6.327, 7.593, 7.836], [1.509, 3.989, 4.898], [10.1, 5.325, 10.262], [3.847, 10.219, 7.734], [9.102, 8.562, 9.745], [3.628, 6.303, 7.212], [9.613, 5.295, 5.656], [8.267, 4.387, 7.856], [2.946, 2.891, 8.628], [3.114, 0.28, 10.3], [8.354, 2.44, 2.167], [2.512, 8.874, 3.092], [6.012, 3.616, 1.922], [3.517, 3.386, 3.064], [2.124, 0.888, 2.296], [9.03, 6.69, 8.021], [7.75, 3.978, 10.329], [3.909, 3.592, 6.075], [8.494, 0.009, 0.651], [10.435, 10.278, 7.71], [1.769, 3.813, 0.887], [10.378, 8.252, 4.716], [10.324, 5.076, 2.701], [3.903, 0.619, 4.703], [8.086, 7.361, 3.68], [6.276, 1.896, 4.231], [5.912, 7.415, 5.287], [0.487, 2.241, 3.56], [7.454, 10.195, 8.03], [5.388, 1.865, 7.988], [2.223, 6.936, 4.622], [4.286, 5.77, 3.961], [8.766, 1.84, 9.003], [1.928, 9.52, 5.925], [10.034, 7.349, 1.603], [3.413, 8.506, 0.607], [9.907, 10.143, 2.727], [2.131, 1.65, 6.221], [6.574, 1.688, 10.431], [0.672, 2.428, 8.93], [5.483, 4.515, 8.327], [4.748, 5.338, 0.752], [4.747, 10.49, 1.759], [7.457, 5.565, 2.193], [5.438, 9.93, 9.605]]}}, "structure_relaxed_by_dft": {"cubic_cell_side_angstrom": 10.555, "positions_angstrom": {"Al": [[4.276, 3.785, 1.576], [5.134, 6.317, 8.173], [3.673, 9.17, 9.452], [8.747, 3.691, 6.304], [1.15, 9.108, 7.49], [4.363, 3.257, 7.685], [3.58, 6.74, 0.321], [9.019, 6.32, 2.592], [5.609, 0.11, 7.902], [2.088, 6.602, 8.18], [4.948, 0.895, 0.236], [2.848, 9.882, 1.579], [3.315, 7.158, 3.151], [10.478, 3.844, 4.015], [5.851, 9.141, 2.131], [3.133, 0.17, 6.248], [6.597, 8.505, 6.398], [0.38, 1.001, 2.318], [5.645, 0.289, 4.57], [8.562, 5.447, 9.277], [1.537, 8.507, 4.523], [6.578, 5.108, 0.697]], "Hf": [[7.01, 2.968, 8.65], [7.131, 8.438, 9.638], [2.514, 2.157, 4.095], [2.057, 2.061, 10.354], [8.719, 9.334, 4.174], [2.99, 5.249, 5.497]], "Nb": [[8.918, 0.762, 7.241], [1.329, 3.051, 7.337], [9.867, 9.086, 0.834], [6.179, 6.371, 3.81], [7.153, 3.22, 3.428], [0.936, 5.45, 0.877], [8.557, 1.808, 0.384], [9.605, 7.01, 6.369]], "O": [[5.036, 7.651, 2.662], [5.869, 10.088, 6.154], [6.686, 9.748, 3.613], [0.776, 7.394, 7.101], [2.1, 6.106, 9.919], [6.637, 4.731, 4.608], [2.221, 8.431, 8.672], [0.036, 1.692, 0.729], [4.515, 7.305, 9.463], [2.488, 6.332, 1.809], [4.033, 2.464, 0.461], [1.554, 4.949, 7.356], [10.128, 2.577, 6.66], [8.813, 3.385, 4.497], [7.631, 2.289, 6.772], [7.045, 8.574, 1.029], [1.008, 9.639, 0.729], [8.288, 8.423, 6.059], [7.181, 6.376, 10.018], [8.822, 0.317, 5.428], [6.305, 7.631, 7.84], [1.476, 3.964, 4.927], [10.062, 5.345, 10.268], [3.86, 10.208, 7.735], [9.162, 8.613, 9.747], [3.628, 6.311, 7.175], [9.585, 5.299, 5.69], [8.259, 4.396, 7.868], [2.95, 2.884, 8.616], [3.128, 0.281, 10.307], [8.397, 2.534, 2.136], [2.551, 8.857, 3.113], [6.012, 3.665, 1.956], [3.484, 3.404, 3.066], [2.161, 0.863, 2.347], [8.961, 6.734, 8.025], [7.713, 4.017, 10.327], [3.87, 3.552, 6.055], [8.531, 0.033, 0.693], [10.445, 10.295, 7.693], [1.729, 3.813, 0.872], [10.381, 8.252, 4.736], [10.319, 5.072, 2.708], [3.91, 0.615, 4.716], [8.107, 7.344, 3.723], [6.303, 1.843, 4.19], [5.909, 7.385, 5.28], [0.491, 2.228, 3.542], [7.469, 10.239, 8.052], [5.385, 1.863, 8.003], [2.199, 6.898, 4.596], [4.293, 5.756, 3.952], [8.767, 1.873, 9.019], [1.945, 9.483, 5.931], [10.048, 7.35, 1.609], [3.429, 8.502, 0.613], [9.924, 10.137, 2.753], [2.099, 1.611, 6.223], [6.581, 1.691, 10.453], [0.665, 2.443, 8.935], [5.47, 4.528, 8.293], [4.729, 5.342, 0.738], [4.768, 10.48, 1.762], [7.452, 5.63, 2.172], [5.449, 9.924, 9.605]]}}, "run_times": ["melt and quench on the learned potential PET-MAD-S 1.6 (with VASP's single points, to correct its pressure), 6 runs (101 atoms): 3,807 to 4,363 s each on 4 vCPUs (Intel Xeon).", "r²SCAN+rVV10 relaxation in VASP, 6 runs (101 atoms): 318 to 617 s each on 16 vCPUs (AMD EPYC, Intel Xeon).", "r²SCAN response to a field in VASP, 4 runs (101 atoms): 1,730 to 1,880 s each on 16 vCPUs (AMD EPYC).", "r²SCAN+rVV10 force constants in VASP, 4 runs (101 atoms): 677 to 873 s each on 16 vCPUs (AMD EPYC, Intel Xeon).", "r²SCAN+rVV10 elastic constants in VASP, 6 runs (101 atoms): 851 to 1,179 s each on 16 vCPUs (AMD EPYC, Intel Xeon).", "HSE06 levels in VASP, 4 runs (101 atoms): 129 to 220 s each on 16 vCPUs (AMD EPYC, Intel Xeon).", "r²SCAN optical spectrum in VASP, 4 runs (101 atoms): 590 to 790 s each on 16 vCPUs (AMD EPYC)."]}